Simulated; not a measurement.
{"formula": "Na3In3TcO8", "space_group": "R-3m", "property": "effective masses", "method": {"name": "r²SCAN without spin–orbit coupling or phonons, as the bare bands' conductivity masses, averaged over each edge's carriers at 300 K", "program": "The DFT code and BoltzTraP2 26.3.1", "known_error": "We have no test on magnets or on bands as narrow as its holes', whose masses depend strongly on the functional, and whose real carriers often hop as small polarons."}, "notes": ["A carrier's mass is the harmonic mean over directions.", "The distance to the next band is the least at one k-point, among the states within 0.1 eV of the edge.", "The masses are averaged over magnetic domains.", "Spin–orbit coupling on its heavy atoms can change the masses markedly.", "The moments are held in their order, which a real crystal may have lost at 300 K. Another order, even of nearly the same energy, can halve or double a heavy mass.", "The remaining notes are on the crystal's structure and ground state.", "r²SCAN can choose the wrong magnetic order, or give one to a crystal that really has none."], "caution": "Some of these results are doubtful; see the notes after them.", "values": {"electron_mass_mₑ": 0.52, "electron_masses_by_direction_mₑ": {"in the ab plane": 0.45, "along c": 0.79}, "electron_density_of_states_mass_mₑ": 0.52, "effective_density_of_conduction_states_at_300_K_per_cm3": 9.3e+18, "distance_to_the_next_conduction_band_of_its_spin_eV": 0.44, "hole_mass_mₑ": 7.0, "hole_masses_by_direction_mₑ": {"in the ab plane": 5.4, "along c": 18}, "hole_density_of_states_mass_mₑ": 9.8, "effective_density_of_valence_states_at_300_K_per_cm3": 7.7e+20, "distance_to_the_next_valence_band_of_its_spin_eV": 0.0}, "structure": {"cell": {"a": 6.427, "c": 16.348}, "sites": [["Na", "9d", 0.5, 0, 0.5], ["In", "9e", 0.5, 0, 0], ["Tc", "3a", 0, 0, 0], ["O", "6c", 0, 0, 0.2632], ["O", "18h", 0.155, 0.845, 0.0665]], "relaxed_in": "r²SCAN", "starting_structure": "a calculated one from the Alexandria database"}, "ground_state": {"method": "r²SCAN", "program": "dft", "energy_above_hull_meV_per_atom": 20, "magnetic_order": "antiferromagnetic"}, "notes_on_the_results": {"notes": ["HSE06 puts a band edge in another valley, so the masses may differ from these.", "The magnetic cell is twice as large as the crystal's primitive cell. That folds the bands, so the next band can be the same one, brought from another wavevector.", "The remaining notes are on the crystal's structure and ground state.", "Without a U, the gap in r²SCAN of a compound with moments on an open d shell can be several times too narrow."]}, "run_times": {"this_property": ["r²SCAN single point with band energies, 7 runs (30 atoms, 108 k-points, spin-polarised): from 34 s (bands at 48 k-points) to 3.2 min (bands at 320 k-points) on 16 vCPUs, summing to 8.5 min.", "BoltzTraP2, band interpolation and Boltzmann transport (30 atoms, 8 bands, 612 irreducible k-points): 18 s on 4 vCPUs (AMD EPYC).", "Together these used 2.3 vCPU-hours."]}}